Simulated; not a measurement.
{"formula": "K3Mo10O30", "space_group": "C2/m", "property": "sound speeds, the Debye temperature, and rough estimates of the thermal conductivity", "method": {"name": "Christoffel's equation for sound, starting from the crystal as relaxed in LDA", "program": "dft", "run_in": "LDA", "by_quantity": ["Debye temperature, longitudinal speed of sound, transverse speed of sound: LDA, from the elastic constants"], "in_general": "The elastic constants, from strained cells in the ground state's own method, give the speeds and the Debye temperature. Cahill's model gives the conductivity of a glass, and Slack's formula a rough one for the crystal, with no scattering calculated and the anharmonicity guessed from Poisson's ratio. In our test on 51 measured crystals, with r²SCAN's elastic constants, Slack's was typically off by a factor of 2.6, either way. The ground state's own program gives the stresses. Our own scripts fit the elastic constants to them, and apply the published formulas."}, "caution": "Some of these results are doubtful; see the notes after them.", "values": {"longitudinal_sound_speed_of_a_polycrystal_in_km/s": 4.98, "shear_sound_speed_of_a_polycrystal_in_km/s": 2.96, "Debye_mean_of_the_sound_speeds_in_km/s": 3.0, "highest_sound_speed_in_any_direction_in_km/s": 8.0, "lowest_sound_speed_in_any_direction_in_km/s": 2.08, "acoustic_impedance_of_a_polycrystal_in_MRayl": 22.5, "Debye_temperature_from_the_elastic_constants_in_K": 376, "least_lattice_thermal_conductivity_at_300_K_by_Cahill's_model_in_W/(m_K)": 0.97, "lattice_thermal_conductivity_at_300_K_by_Slack's_formula_in_W/(m_K)": null}, "structure": {"cell": {"a": 17.78, "b": 7.481, "c": 9.675, "beta": 117.04}, "sites": [["K", "2a", 0, 0, 0], ["K", "4i", 0.3151, 0, 0.7824], ["Mo", "4i", 0.2717, 0, 0.324], ["Mo", "8j", 0.0821, 0.2452, 0.4587], ["Mo", "8j", 0.1372, 0.2502, 0.847], ["O", "4e", 0.25, 0.25, 0], ["O", "4i", 0.0817, 0, 0.4889], ["O", "4i", 0.1405, 0, 0.8313], ["O", "4i", 0.1778, 0, 0.1606], ["O", "4i", 0.2476, 0, 0.4759], ["O", "4i", 0.3449, 0, 0.1877], ["O", "4i", 0.4106, 0, 0.5052], ["O", "8j", 0.0368, 0.2533, 0.6467], ["O", "8j", 0.0856, 0.2815, 0.9545], ["O", "8j", 0.1053, 0.2486, 0.3079], ["O", "8j", 0.1874, 0.2569, 0.6635]], "relaxed_in": "LDA", "starting_structure": "a measured one from the Crystallography Open Database"}, "notes_on_the_results": {"notes": ["Sound, from the elastic constants by the DFT code's LDA: in a polycrystal 4.98 km/s lengthwise and 2.96 in shear, from a bulk modulus of 59.1 GPa, a shear modulus of 39.6 GPa and a density of 4.51 g/cm³. Its acoustic impedance is 22.5 MRayl.", "The three waves' speeds in km/s are 3.98, 2.74 and 2.63 along a; 8.00, 3.20 and 2.44 along b; 4.06, 2.62 and 2.61 along c. Over all directions they range from 2.08 to 8.00.", "Debye temperature: 376 K, from a mean speed of 3.00 km/s, which is over the single crystal's directions and weights the slowest waves most.", "Cahill's model gives 0.97 W/(m K) at 300 K for the conductivity that its lattice would have as a glass, which is roughly the least that it could have.", "In LDA it is a metal, whose electrons carry and scatter heat, so Slack's estimate is left out.", "A strain moves atoms by up to 0.13 Å, so a constant may depend on the strain's size."]}, "run_times": {"this_calculation": ["LDA relaxation in a fixed cell for the elastic constants, 19 runs (43 atoms, 294 k-points): from 2.5 min (5 steps) to 27 min (10 steps) on 16 vCPUs, summing to 3.7 h.", "LDA single point for the elastic constants (43 atoms, 294 k-points): 2.6 min on 16 vCPUs (Intel Xeon).", "Together these used 60 vCPU-hours."]}}